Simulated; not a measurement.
{"formula": "Cs4PdP2Se8", "space_group": "P2_1/c", "property": "refractive index and optical absorption", "method": {"name": "r²SCAN+rVV10 by independent particles, moved to HSE06's gap, without excitons, local fields, phonons or spin–orbit coupling", "program": "dft", "known_error": "In our tests on 54 crystals with direct gaps over 1.2 eV, it missed the refractive index measured below the gap by 3% on average, while Abbe numbers were about a quarter too high, and absorption near the edge was often only half the measured."}, "notes": ["The onsets share the error of HSE06's gap. In our tests on nine compounds of Pd, Pt or Ir without moments, none an oxide, fluoride or chloride, HSE06 missed the measured gap by 0.3 eV on average, either way.", "The remaining notes are on the crystal's structure and ground state.", "The gap in r²SCAN+rVV10 is typically 20 to 30% too narrow, by our tests."], "values": {"refractive_index_at_long_wavelengths": 2.2, "electronic_permittivity": 4.83, "refractive_index_at_589_nm": 2.36, "refractive_index_at_589_nm_by_polarisation": {"at 28° from a": 2.26, "along b": 2.28, "at 29° from c": 2.52}, "birefringence_at_long_wavelengths": 0.196, "birefringence_at_589_nm": 0.262, "abbe_number": null, "onset_of_direct_absorption_at_1_per_μm_eV": 2.47, "onset_above_band_gap_eV": 0.15, "onset_of_direct_absorption_at_10_per_μm_eV": 3.26, "direct_absorption_at_589_nm_per_μm": 0, "efficiency_of_an_ideal_solar_cell_0.5_μm_thick_by_direct_absorption_percent": 12.1}, "structure": {"cell": {"a": 7.481, "b": 13.326, "c": 10.002, "beta": 91.68}, "sites": [["Cs", "4e", 0.2326, 0.1588, 0.5343], ["Cs", "4e", 0.317, 0.6327, 0.3186], ["Pd", "2a", 0, 0, 0], ["P", "4e", 0.265, 0.5807, 0.7436], ["Se", "4e", 0.0254, 0.6511, 0.64], ["Se", "4e", 0.1897, 0.0767, 0.1782], ["Se", "4e", 0.2616, 0.6067, 0.9566], ["Se", "4e", 0.4849, 0.1269, 0.8419]], "relaxed_in": "r²SCAN+rVV10", "starting_structure": "a calculated one from the Materials Project"}, "ground_state": {"method": "r²SCAN+rVV10", "program": "dft", "energy_above_hull_meV_per_atom": 0, "magnetic_order": "none"}, "notes_on_the_results": {"notes": ["Every transition is moved up by 0.74 eV, which makes the least direct gap 2.38 eV, as in HSE06. The band gap in HSE06 is 2.32 eV, and without phonons nothing is absorbed between the two.", "The transition across r²SCAN+rVV10's least direct gap, at Γ, is forbidden or nearly so: its Kane energy 2|p|²/m is under 0.01 eV. The first transition at that point whose mean Kane energy is 1 eV or more lies 1.32 eV higher.", "Some polarisation reaches 1 per μm at 2.44 eV, and at 2.55 eV all of them do, a spread of 0.11 eV. The first polarisation lies at 24° from c and the last at 28° from a, 88° apart.", "Up to 9 eV, the mean ε₂, smoothed by 0.1 eV, has peaks of 3.5 at 3.8 eV, 4.9 at 4.8 eV and 6.8 at 7.8 eV.", "The mean index rises by 0.2055 from 656 to 486 nm, for an Abbe number of 6.6, which doesn't count, since the crystal absorbs at or near those wavelengths.", "Sunlight (AM1.5G) offers 8.6 mA/cm² above the band gap of 2.32 eV, of which a film 500 nm thick on a mirror, with no reflection at its front, absorbs 6.5 by direct transitions. With only the radiative loss of a perfect absorber with that gap, a film's efficiency would be 12.1%."]}, "run_times": {"this_property": ["HSE06 single point with band energies (30 atoms, 6 k-points, bands at 6 k-points): 46 s on 32 vCPUs (AMD EPYC).", "r²SCAN+rVV10 single point with independent-particle optics (30 atoms, 24 k-points, 373 bands, k·p interpolation between the k-points): 98 s on 16 vCPUs (AMD EPYC).", "r²SCAN+rVV10 single point with independent-particle optics (30 atoms, 24 k-points, 1 k-point for the optics, 69 empty bands): 60 s on 16 vCPUs (AMD EPYC).", "Together these used 67 vCPU-minutes."]}}